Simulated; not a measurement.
{"formula": "Y2IrGa3", "space_group": "P6_3/mmc", "property": "optical response and colour of a metal", "method": {"name": "r²SCAN", "program": "dft", "known_error": "In our tests on 21 metals, its reflectance near 633 nm missed the measured one by 4 percentage points in the median, but by 19 to 28 in copper, TiN and AuAl₂, and in an earlier test by 38 in VN."}, "notes": ["The spectrum is that of independent particles, without local fields or spin–orbit coupling. The free electrons' damping isn't calculated, but taken as 0.1 eV. The transitions between bands are smeared by 0.1 eV, and their lifetimes, which would smooth peaks and dips, are left out.", "A reflectance is a flat surface's at normal incidence, and the colour is that of its mirror reflection in daylight. They and ε are means over polarisations. The film is free-standing and has that mean ε, and the sunlight is AM1.5G. The sphere is far smaller than the wavelength, and a value for a range is a mean over photon energy. The dip is the lowest clear local minimum from 390 to 750 nm, and its place is only rough.", "These are the figures of the magnetic order that is given, and can change much with that order. The plasma energy and colour can be far off if the moments are false.", "The lowest plasmon is taken as the first energy at which ε₁ rises through zero with an ε₂ under 2, or under 5 if that zero is sharp. The strongest peak of energy loss can lie far higher. Over 8 eV ε₁ often grazes zero, so the plasmon can be many eV wide, and another zero could have counted. Its energy hasn't been tested against measurement."], "caution": "The crystal's structure or ground state is in some doubt; see the notes after the results.", "values": {"unscreened_plasma_energy_of_free_electrons_eV": 2.05, "least_unscreened_plasma_energy_over_polarisations_eV": 1.86, "polarisation_of_plasmon_and_onset": "along c", "lowest_plasmon_eV": 15.08, "interband_onset_eV": null, "reflectance_percent": {"450 nm": 48, "550 nm": 50, "633 nm": 49, "650 nm": 49}, "permittivity_at_633_nm": {"ε1": 12, "ε2": 20}, "dip_in_reflectance": {"wavelength_nm": 400, "reflectance_percent": 45}, "interband_ε2": {"0.5 eV": 22, "0.75 eV": 21, "1 eV": 26, "1.25 eV": 29, "1.5 eV": 23, "2 eV": 20, "3 eV": 16, "5 eV": 9.4}, "colour_CIELAB": {"L*": 76, "a*": -1, "b*": 2, "C*": 2}, "sunlight_absorbed_by_an_opaque_piece_percent": 49, "daylight_through_a_10_nm_film_percent": 22, "width_of_hyperbolic_range_eV": 0.0, "absorption_of_a_small_sphere_in_water_um2_per_um3": {"400 to 700 nm": 11, "700 to 1350 nm": 3.9}, "mean_interband_ε2_from_800_to_2500_nm": 24}, "structure": {"cell": {"a": 5.477, "c": 8.579}, "sites": [["Y", "4f", "1/3", "2/3", 0.0509], ["Ir", "2a", 0, 0, 0], ["Ga", "6h", 0.8347, 0.6694, 0.25]], "relaxed_in": "r²SCAN", "starting_structure": "a calculated one from the Alexandria database"}, "ground_state": {"method": "r²SCAN", "program": "dft", "energy_above_hull_meV_per_atom": 47, "magnetic_order": "ferromagnetic", "kind_of_order_is_decided_in_this_method": false}, "notes_on_the_results": {"notes": ["The free electrons' plasma energy is 2.05 eV (1.9 across c and 2.4 along c). The plasmon is given for light polarised along c, where the crystal conducts best. That polarisation's ε₁ first rises through zero at 0.31 eV, but with an ε₂ of 30 that is too damped to count as a plasmon. The lowest zero that is sharp, or has little loss, is the plasmon at 15.08 eV.", "Up to 8 eV, the mean ε₂ of the transitions between bands has local peaks of 29 at 1.2 eV and 21 at 3.5 eV. For light polarised along c, the ε₂ of the transitions between bands is already over 1 at 0.3 eV, the lowest energy that is looked at, so no onset is given. A clear window, in which it stays under 1 just above the plasmon, is looked for only where the plasmon lies under 5 eV.", "The absorption of a small sphere of it in water has no strong, clear peak between 0.5 and 5 eV, but rises to 57 μm² per μm³ by 5 eV. The sphere's plasmon needs ε₁ near −3.5 and a small ε₂.", "From 5.72 eV to 5.86 eV, ε₁ is negative for one polarisation and positive for another, and that is the widest of several such stretches. But to count as hyperbolic it has to be larger in size than ε₂ in both, and no such range is 0.05 eV wide. Within that stretch it comes nearest at 5.76 eV, where ε is −1.6 + 8.5i across c and 0.14 + 8.3i along c.", "The remaining notes are on the crystal's structure and ground state.", "Another structure of this formula, one from Alexandria in space group Cm, lies 11 meV per atom below the crystal.", "The magnetic order is undecided, since the lowest states are too close to rank with confidence. DFT often gives a metal weak moments that the real one lacks, so this one's may not be real."]}, "run_times": {"this_property": ["r²SCAN single point with independent-particle optics (12 atoms, 486 k-points, 175 bands, k·p interpolation between the k-points, spin-polarised): 95 s on 16 vCPUs (Intel Xeon)."]}}